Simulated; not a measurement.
{"formula": "V2O3(SeO4)2", "space_group": "C2/c", "property": "point defect", "of": {"defect": "F on O's site", "site": ["O", "8f", 0.1514, 0.1157, 0.9113]}, "method": {"name": "DD-RSH-CAM supercell at one k-point, with the atoms held where r²SCAN left them after a search in PBEsol, and corrected for its size", "program": "VASP 6.6.1, with our DFT code for the band gap and the permittivities, and pydefect 0.10.1 for the correction", "known_error": "Seventeen donors' levels were 0.19 eV from measured ones on average, but the six deeper than 0.1 eV were 0.4 off and the worst 1.7."}, "notes": ["VASP then ran DD-RSH-CAM on three of the defect's structures and on the perfect cell, with the atoms held. Those are the states that were stable in r²SCAN or might become so, and the hybrid hasn't tested any other charge. The valence-band top is the perfect cell's highest level, moved by r²SCAN's step from its k-point to the true top, and the gap of 5.4 eV is DD-RSH-CAM's by our DFT code. DD-RSH-CAM's share of exact exchange falls from 100% at short range to 24% at long range, which is the inverse of the crystal's electronic permittivity, and is half way between at 0.4 Å. Where a band edge is made of d levels whose shell isn't full, DD-RSH-CAM's gap can be far too wide: by 1 to 3 eV in the monoxides from MnO to NiO (Liu et al., 2020, J. Phys.: Condens. Matter 32, 015502). In our tests it is 0.7 eV too wide in TiO₂, whose shell is empty, and in LiCoO₂, whose cobalt has no moment, it is 6.5 eV where HSE06 gives 4.2.", "Each charge's spin was chosen at a k-point that splits degenerate levels, and in PBEsol unless another came close there, so a higher one may be the true one. Only the nearest neighbours are listed, so longer bonds may be left out.", "The remaining notes are on the crystal's structure and ground state.", "In our tests on thirteen oxides of pentavalent V, the gap in r²SCAN was from 13% narrower than the measured one to 30% wider, and more often wider."], "caution": "Some of these results are doubtful; see the notes after them.", "values": {"host_band_gap_eV": 5.45, "stable_charges": null, "transition_levels": [{"charges": "+1/0", "above_valence_band_eV": 1.58, "below_conduction_band_eV": 3.87}, {"charges": "0/-1", "above_valence_band_eV": null, "below_conduction_band_eV": null}]}, "structure": {"cell": {"a": 15.398, "b": 5.567, "c": 9.815, "beta": 111.54}, "sites": [["V", "8f", 0.1214, 0.0863, 0.2933], ["Se", "8f", 0.1467, 0.3647, 0.5995], ["O", "4e", 0, 0.1123, 0.25], ["O", "8f", 0.0909, 0.4059, 0.1254], ["O", "8f", 0.0956, 0.1095, 0.6181], ["O", "8f", 0.1474, 0.3634, 0.4306], ["O", "8f", 0.1514, 0.1157, 0.9113], ["O", "8f", 0.2445, 0.151, 0.2805]], "relaxed_in": "r²SCAN", "starting_structure": "a calculated one from the Materials Project"}, "ground_state": {"method": "r²SCAN", "program": "our DFT code", "energy_above_hull_meV_per_atom": 28, "magnetic_order": "none"}, "notes_on_the_results": {"notes": ["Charges from +1 to −1 were calculated, in a supercell of 90 atoms whose images lie 9.8 Å apart. There, at one mean-value k-point, away from Γ, VASP relaxed twelve defect structures with PBEsol, and then, with r²SCAN, the best at each charge that the defect held. A relaxation stops, often at its first step in the second functional, once it is predicted to gain under 4 meV more in the first or 8 meV in the second, and that gain is counted. One that runs out of steps may have up to 50 meV left. The size correction (after Kumagai and Oba) uses a static permittivity of 7.6 to 17.9 by axis. Of three sites it is on the one that is lowest at a charge of +1, by 0.52 and 0.57 eV in PBEsol. Its other charges were started only there, and on another site its levels may differ. Of the six sites that O has, only three were calculated.", "The study in r²SCAN has these doubts. At a charge of −1, but for the move of the conduction-band bottom to HSE06's, electrons are bound hardly more deeply than in the perfect crystal, if at all, and may lie on the host. So that charge isn't counted. Whether a charge more negative than 0 is stable isn't known, since that turns on an energy that this method can't give. The hybrid ran only on its structures, so a level beside a charge of −1 isn't settled here either.", "As the Fermi level rises through the gap, the defect's charge seems to go from +1 to 0, then −1. (+1/0) lies 1.58 eV above the valence-band top and 3.87 eV below the conduction-band bottom. (0/−1) isn't settled, and came out 3.25 eV above the valence-band top and 2.19 eV below the conduction-band bottom.", "Counting from the valence-band top, the study from r²SCAN's energies, in HSE06's gap of 3.7 eV, has (+1/0) at 2.42 eV; (0/−1) at 3.09 eV. That puts (+1/0) 1.31 eV and (0/−1) 0.65 eV below HSE06's conduction-band bottom. Not all of that study's levels are settled.", "At a charge of +1, it has 1 V at 1.74 Å, where O had 1 V at 1.56 Å. At a charge of 0, with one unpaired electron and 61% of the atoms' spin on one V, it has 1 V at 1.77 Å, where O had 1 V at 1.56 Å. At a charge of −1, with two unpaired electrons and 74% of the atoms' spin on two V, it has 1 V at 1.80 Å, where O had 1 V at 1.56 Å.", "At a charge of −1, DD-RSH-CAM leaves a force of 3.0 eV/Å, net of any in the perfect cell, on an atom, so that state might gain up to some tenths of an eV by relaxing."]}, "run_times": {"this_property": ["Our DFT code, r²SCAN DFPT permittivity and Born charges with their ground state (30 atoms, 36 k-points, further k-points of its own for the field's response): 69 s on 4 vCPUs (Intel Xeon 6975P-C).", "Our DFT code, RPA@r²SCAN dielectric matrix at one q-point with its ground state (30 atoms, 3 k-points, 1,632 empty bands, 150 eV screening cutoff): 61 s on 16 vCPUs (AMD EPYC).", "Our DFT code, DD-RSH-CAM single point (30 atoms, 30 k-points): 3.5 min on 16 vCPUs (AMD EPYC).", "Our DFT code, DD-RSH-CAM's screened stand-in single point with band energies (30 atoms, 30 k-points, bands at 2 k-points): 4.2 min on 16 vCPUs (AMD EPYC).", "Our DFT code, r²SCAN single point (30 atoms, 30 k-points): 16 s on 4 vCPUs (Intel Xeon Platinum 8488C).", "Our DFT code, HSE06 single point with band energies (30 atoms, 30 k-points, bands at 2 k-points): 4.3 min on 16 vCPUs (AMD EPYC).", "Our DFT code, r²SCAN single point with band energies (30 atoms, 60 k-points, bands at 4 k-points): 10 s on 16 vCPUs (AMD EPYC).", "Our DFT code, r²SCAN DFPT Γ-point phonons, permittivity and Born charges with their ground state (30 atoms, 36 k-points, further k-points of its own for the field's response): 6 s on one H100 GPU.", "pydefect, finite-size charge corrections, 14 runs: 2 to 3 s each on 4 vCPUs, summing to 33 s.", "Its runs, timed or not, include those on the perfect crystal, and the semilocal search for the defect's structures."]}}